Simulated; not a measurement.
{"formula": "Sc4Mg3Co", "space_group": "P4/mmm", "property": "orbital make-up of the electronic states", "method": {"name": "r²SCAN, with Löwdin's projections of the states", "program": "our DFT code", "known_error": "In our tests on 61 crystals, our DFT code and VASP agreed within 0.05 eV on a centre and 1 point on a share nine times in ten, but another choice of orbitals often changes a share by 10 to 60% of itself, and typically moves a centre by 0.1 eV, or by 0.3 for an early metal's d and 0.7 for a metal's p."}, "notes": ["Our DFT code projects the states on free atoms' orbitals, made orthogonal by Löwdin's method, and our own script averages over energy, so counts and shares are approximate.", "A shell's centre is the mean energy of the middle 80% of its filled states, over all its element's atoms, and its marks are the means around their 10% and 90% points. Its count includes its share of the bonds, so a formally empty shell has one too.", "Energies are from the Fermi level, and states are counted down to −12 eV, or −17 for Sc 3d. A shell may have gaps between its marks, so its centre is a mean and needn't be a level. Weight in a distant band can pull a mark far out, and the centre too.", "Densities of states are of both spins, and are converged to about 5%, except beside narrow peaks and in dips. Those at the Fermi level are averaged over about 0.1 eV, so beside a steep edge they take in its tail.", "The rest of the states lies in shells that aren't named, such as most elements' outer s, or in no orbital, as between the atoms. Most metals' empty p shells aren't projected on, so their neighbours' counts and shares take in part of that weight.", "The d shell of Sc is wide enough to take in part of the neighbours' states, so its weight in the filled states and at the Fermi level can be too high.", "The remaining notes are on the crystal's structure and ground state.", "r²SCAN puts the magnetic metals Cr, Fe and Co too low in energy beside many of their compounds, so one that has been made can seem unstable, most of all where that element is among its competing phases.", "r²SCAN can give a metal moments that are too large, or that the real one lacks, and can choose the wrong order."], "caution": "The crystal's structure or ground state is in some doubt; see the notes after the results.", "values": {"filled_shells": {"Sc 3d": {"electrons_per_atom": 2.1, "centre_eV": -1.25, "lower_mark_eV": -3.0, "upper_mark_eV": -0.2}, "Co 3d": {"electrons_per_atom": 7.8, "centre_eV": -2.16, "lower_mark_eV": -3.3, "upper_mark_eV": -1.2}}, "states_at_the_fermi_level_per_eV_per_atom": 0.57, "mean_states_per_eV_per_atom_in_ranges_from_the_fermi_level": {"−1.5 to 0 eV": 0.83, "−0.3 to 0 eV": 0.67, "0 to 0.3 eV": 0.74, "0 to 1.5 eV": 1.0}, "shares_at_the_fermi_level_percent": {"Sc 3d": 72, "Co 3d": 3, "the rest": 25}, "states_at_the_fermi_level_per_eV_per_atom_of_its_element": {"Sc 3d": 0.81, "Co 3d": 0.14}}, "structure": {"cell": {"a": 3.215, "c": 16.656}, "sites": [["Sc", "2g", 0, 0, 0.1361], ["Sc", "2g", 0, 0, 0.4098], ["Mg", "1c", 0.5, 0.5, 0], ["Mg", "2h", 0.5, 0.5, 0.2699], ["Co", "1d", 0.5, 0.5, 0.5]], "relaxed_in": "r²SCAN", "starting_structure": "a calculated one from the Alexandria database"}, "ground_state": {"method": "r²SCAN", "program": "our DFT code", "energy_above_hull_meV_per_atom": 13, "magnetic_order": "ferromagnetic", "kind_of_order_is_decided_in_this_method": false}, "notes_on_the_results": {"notes": ["Within 1.5 eV of the Fermi level the density of states, per eV and atom and averaged over about 0.1 eV, is highest (1.28) at +1.25 eV. Within 1.5 eV of the Fermi level it is lowest (0.57) at the Fermi level.", "The remaining notes are on the crystal's structure and ground state.", "The magnetic order is undecided, since the lowest states are too close to rank with confidence."]}, "run_times": {"this_property": ["Our DFT code, r²SCAN single point with density of states (8 atoms, 363 k-points, 1,600-point k-mesh for the density of states, spin-polarised): 34 s on 16 vCPUs (AMD EPYC)."]}}